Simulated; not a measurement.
{"formula": "LiHP2O6", "space_group": "C2/c", "property": "lattice thermal conductivity", "of": {"temperature_K": 300}, "method": {"name": "harmonic phonons by finite displacements in r²SCAN", "program": "Our DFT code for the forces and phonopy 4.13 for the interpolation, with our own scripts for the force constants and sums", "known_error": "In our tests of r²SCAN, 11 of 136 crystals with a measured structure had an imaginary mode, and in 7 crystals whose lowest mode was at 20i to 73i cm⁻¹, VASP's lay within 9 cm⁻¹ of it."}, "notes": ["Wavevectors q are in the reciprocal axes of the conventional cell.", "The remaining notes are on the crystal's structure and ground state.", "The gap in r²SCAN is typically 20 to 30% too narrow, by our tests."], "caution": "Some of these results are doubtful; see the notes after them.", "values": {"conductivity_W_per_m_K": null}, "structure": {"cell": {"a": 10.274, "b": 10.514, "c": 4.658, "beta": 109.93}, "sites": [["Li", "4e", 0, 0.198, 0.25], ["H", "4e", 0, 0.6795, 0.25], ["P", "8f", 0.195, 0.4126, 0.6493], ["O", "8f", 0.0809, 0.3162, 0.617], ["O", "8f", 0.1608, 0.1284, 0.2114], ["O", "8f", 0.1601, 0.4636, 0.3079]], "relaxed_in": "r²SCAN", "starting_structure": "a calculated one from the Alexandria database"}, "ground_state": {"method": "r²SCAN", "program": "our DFT code", "energy_above_hull_meV_per_atom": 18, "magnetic_order": "none"}, "notes_on_the_results": {"notes": ["No conductivity was calculated, since the Boltzmann equation needs every phonon to be real.", "There are imaginary modes at 6 of the 6 wavevectors that were calculated. The lowest calculated mode is 541i cm⁻¹ at the zone-boundary point q = (1, 0, 0). It has 63% of its kinetic energy on H, 19% on P and 11% on O. H moves furthest. So the crystal would distort at 0 K, unless zero-point motion prevents it. Heat can make such a structure stable, which harmonic phonons can't show."]}, "run_times": {"this_property": ["Our DFT code, r²SCAN single point, 33 runs (20 atoms, 64 k-points): 18 to 36 s each on 4 vCPUs (Intel Xeon), summing to 13 min.", "Our DFT code, r²SCAN single point, 106 runs (40 atoms, 32 k-points): 9 to 44 s each on 16 vCPUs, summing to 30 min.", "Our DFT code, r²SCAN DFPT permittivity and Born charges with their ground state (20 atoms, 36 k-points, further k-points of its own for the field's response): 12 s on 16 vCPUs (Intel Xeon).", "phonopy, phonon spectrum and thermal properties from given force constants (20 atoms): 8 s on 4 vCPUs (AMD EPYC).", "phonopy, phonon density of states from given force constants (20 atoms): 4 s on 4 vCPUs (AMD EPYC).", "Together these used 8.9 vCPU-hours."]}}